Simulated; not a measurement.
{"what": "The passage of one Nb atom through monolayer 1H-MoS₂ with a 21.8° tilt boundary of pentagons and heptagons, with S–S bonds.", "series": ["Metals through monolayer 1H-MoS₂ with a 21.8° tilt boundary of pentagons and heptagons, with S–S bonds (the metal changes)", "Nb through openings in monolayer 1H-MoS₂ (the opening changes)"], "method": "Plane-wave PAW DFT in our DFT code, with a smooth cutoff about 450 eV, Gaussian smearing of 0.01 eV, a dipole correction and a search for lower electronic states at each minimum and top. Structures, and every value that names no other method, are from r²SCAN+rVV10 on Γ alone, at its own lattice constant. The values of HSE06+rVV10, rev-vdW-DF2, RPBE are single points at those structures, and not their own minima or saddles. HSE06's rVV10 has our DFT code's own fitted damping. RPBE has no dispersion. Each value under energies includes the change that r²SCAN+rVV10 gave on a Γ-centred 3×3 k-mesh. The periodic cell is neutral, with one guest, and the sheet free-standing, with no substrate, metal film or field. Energies are static, with no zero-point or thermal terms, and with collinear spin and no spin–orbit coupling.", "search": "The learned potential PET-MAD-S 1.6 proposed the structures: it dropped the atom on up to ten spots of each face (or of one, where they're alike) and put it at 16 random places in the sheet, all within 2.6 Å of the defect's middle. The minima and tops given here were then relaxed in r²SCAN+rVV10, with every atom free and the cell fixed, the tops by a climbing elastic band. The atom was also dropped into the widest channel in r²SCAN+rVV10 itself. The path is the lowest over all those hops, which may be joined through copies by symmetry. Hops that looked far lower than the highest weren't climbed. No path was tried on which the atom stays behind in place of one of the sheet's, so a lower route may exist.", "lab_check": "The barriers are unchecked, as we found no measured one for a metal's passage through a known opening. Against related measurements, mostly on supported sheets or bulk crystals, r²SCAN+rVV10 missed two of our marks. Taking a top under the free atom's energy plus 0.3 eV as passable, it gave 4 of 5 reported outcomes (3 of them inferred with DFT's help), but not the only one that was blocked, Au at bilayer silica. For K on graphene it gave a binding 46% (0.46 eV) stronger, and a height just over 7% lower, than those on graphite, against marks of 25% and 7%. It met our marks on 6 bond lengths in graphene's holes (1.2% off on average; 4 are EXAFS fits of N-doped carbon powders) and on adatoms' sites and magnetism (5 of 6 right, but not Co's site).", "known_errors": "The search can miss a lower path or minimum. A second one, with other random starts and twice the effort, moved 5 of 58 random cases' barriers by over 0.1 eV: one down by 0.4 eV (53%), and four up by 8 to 14%. Another learned potential led DFT to a barrier over 0.1 eV lower in 2 of 27 (by 4 to 5%), and to such a deeper minimum in 1 of 28 (by 7% of its binding). Cells about twice as large moved 10 barriers by 0.05 eV on average (1.5% of their mean, but 45% of the smallest), and their binding energies by up to 7%, though the cases that depend most on the k-mesh weren't among them. In 4 cases VASP, on the same structures, differed by up to 0.02 eV in the barrier (at most 8%) and up to 0.13 eV in the binding energy (29% of that one).", "definitions": "A minimum counts if the guest has pulled none of the sheet's atoms from its place and lies within 3.4 Å of the defect's axis, or else only where no other was found. A landing is the lowest such one that an atom dropped from that side relaxed into, which can lie within the sheet, or at which the proposed paths stopped at over 2.1 Å from the middle on that side, if the way from there has the same top. A barrier is the path's top over that landing, so it leaves out the energy to get away again afterwards. The binding energy is the free atom's and the empty sheet's, less that of the deepest minimum that counts, which needn't lie on the path. A height is over the sheet's middle plane, as that lies about the atom. The solid metal is bcc Nb.", "empty_sheet": {"cell": "Mo40S80", "unstrained_lattice_constant_A": 3.172, "faces_are_alike": true, "widest_straight_channel_radius_to_the_nuclei_A": 2.02, "cell_moment_muB": {"r²SCAN+rVV10": 0.0, "HSE06+rVV10": 0.0, "rev-vdW-DF2": 0.0, "RPBE": 0.0}, "highest_filled_and_lowest_empty_level_from_the_upper_vacuum_eV": {"r²SCAN+rVV10": [-5.43, -5.31], "HSE06+rVV10": [-5.77, -5.17]}, "about": "The cell holds two opposed boundaries, 10.5 Å apart, and its sides were relaxed before the guest came. The second has the other element's like bonds, and the levels can be its."}, "free_atom_moment_muB": {"r²SCAN+rVV10": 5.0, "HSE06+rVV10": 5.0, "rev-vdW-DF2": 5.0, "RPBE": 5.0}, "outcome": "From above the atom relaxes as far as it does from below, so no barrier was found on the way in. What holds it back is the depth of its minimum. In r²SCAN+rVV10 the opening holds the atom 5.9 eV more tightly than the perfect sheet does, so getting away costs more than passing.", "energies": {"barrier_from_above_eV": {"r²SCAN+rVV10": 0.0}, "binding_energy_eV": {"r²SCAN+rVV10": 8.58, "HSE06+rVV10": 9.29, "rev-vdW-DF2": 8.99, "RPBE": 7.61}, "deepest_minimum_over_the_solid_metal_eV": {"r²SCAN+rVV10": -1.82}, "deepest_minimum_over_an_adatom_on_the_perfect_sheet_eV": {"r²SCAN+rVV10": -5.92, "HSE06+rVV10": -6.6, "rev-vdW-DF2": -6.02, "RPBE": -5.45}}, "agreement": {"binding_energy": "The 4 functionals span 1.68 eV (20% of r²SCAN+rVV10's value), and agree on the sign."}, "landing_from_above": {"height_A": -0.0, "nearest_neighbours_A": {"S": [2.38, 2.38, 2.42, 2.42, 2.72, 2.72], "Mo": [2.58, 2.85, 2.9, 3.16, 3.18]}, "guest_hirshfeld_moment_muB": 0.0, "guest_bader_charge_e": 1.52, "sheet_bonds_opened": ["S–S from 2.07 to 2.93 Å", "S–S from 2.07 to 2.93 Å"], "largest_move_of_a_sheet_atom_A": 0.61, "cell_moment_muB": {"r²SCAN+rVV10": 1.0, "HSE06+rVV10": 1.0, "rev-vdW-DF2": 0.53, "RPBE": 1.0}, "highest_filled_and_lowest_empty_level_from_the_upper_vacuum_eV": {"r²SCAN+rVV10": [-5.64, -5.51], "HSE06+rVV10": [-6.0, -5.45]}}, "structures": {"about": "Cartesian positions in Å, from r²SCAN+rVV10, of the guest and of 24 of the sheet's atoms about its way.", "cell": [[16.932, 0.0, 0.0], [0.0, 20.971, 0.0], [0.0, 0.0, 17.0]], "empty": ["Mo -0.55 2.23 0.00", "S -1.19 3.98 1.54", "S -1.19 3.98 -1.54", "S -1.87 1.04 1.67", "S -1.87 1.04 -1.67", "S 1.22 1.80 1.53", "S 1.22 1.80 -1.53", "Mo 2.41 3.28 0.00", "Mo -0.55 -2.23 0.00", "S 1.22 -1.80 1.53", "S 1.22 -1.80 -1.53", "S -1.87 -1.04 1.67", "S -1.87 -1.04 -1.67", "S -1.19 -3.98 1.54", "S -1.19 -3.98 -1.54", "S -4.79 0.00 1.56", "S -4.79 0.00 -1.56", "Mo 2.41 -3.28 0.00", "Mo -3.67 1.41 0.00", "Mo 1.90 0.00 0.00", "S 3.68 0.00 1.56", "S 3.68 0.00 -1.56", "Mo -3.67 -1.41 0.00", "S -4.27 -3.06 -1.59"], "landing_from_above": ["Nb -0.78 -0.24 0.00", "Mo -0.47 2.64 0.00", "S -1.13 4.29 1.57", "S -1.13 4.29 -1.57", "S -1.65 1.35 1.60", "S -1.65 1.35 -1.60", "S 1.33 2.00 1.52", "S 1.33 1.99 -1.52", "Mo 2.53 3.42 0.00", "Mo -0.70 -2.82 0.00", "S 1.04 -1.65 1.46", "S 1.04 -1.65 -1.45", "S -1.90 -1.56 1.63", "S -1.90 -1.56 -1.63", "S -1.30 -4.44 1.60", "S -1.30 -4.43 -1.60", "S -4.57 -0.01 1.57", "S -4.57 -0.01 -1.56", "Mo 2.30 -3.25 0.00", "Mo -3.47 1.46 0.00", "Mo 2.03 0.20 0.00", "S 3.74 0.08 1.60", "S 3.74 0.08 -1.60", "Mo -3.65 -1.57 0.00", "S -4.36 -3.19 -1.58"]}, "run_times": ["relaxation with r²SCAN+rVV10 in our DFT code (3 atoms): 6 s on 8 vCPUs (AMD EPYC).", "starting structures, relaxed by the learned potential PET-MAD-S 1.6 (120 atoms): 83 s on 4 vCPUs (AMD EPYC).", "relaxation with r²SCAN+rVV10 in our DFT code (120 atoms): 51 s on 16 vCPUs (AMD EPYC).", "r²SCAN+rVV10 relaxations in our DFT code, with searches for lower electronic states, 6 runs (120 to 121 atoms): 254 to 2,903 s each on 16 vCPUs (AMD EPYC, Intel Xeon).", "a search for resting places and paths, by the learned potential PET-MAD-S 1.6 (121 atoms): 237 s on 8 vCPUs (Intel Xeon).", "single points in our DFT code, with searches for lower electronic states, by r²SCAN+rVV10, rev-vdW-DF2, RPBE, 3 runs (1 to 121 atoms): 61 to 2,159 s each on 16 vCPUs (AMD EPYC, AMD EPYC 9755).", "HSE06+rVV10 single point in our DFT code, started from r²SCAN+rVV10's, with searches for lower electronic states (121 atoms): 91 s on one H100.", "HSE06+rVV10 single point in our DFT code, started from r²SCAN+rVV10's, with searches for lower electronic states, 2 runs (1 to 120 atoms): 25 to 134 s each on one H200.", "r²SCAN+rVV10 relaxation of the solid metal in our DFT code (1 atoms): 9 s on 8 vCPUs (AMD EPYC)."]}